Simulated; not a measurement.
{"formula": "KTl2NiBr6", "space_group": "P2_1/c", "property": "magnetic ground state among collinear orders", "method": {"name": "r²SCAN+U+rVV10 (U = 2.4 eV on Ni)", "program": "dft", "known_error": "On oxides and halides with a U in our tests, it told rightly whether a magnet has a net moment or is an antiferromagnet in 158 of 184, missed measured ordered moments by 0.3 μB on average, and gave an order to 10 of 11 that really have none. Its competing phases and elements may have used any of our builds. Put on one zero, their energies agreed within 0.13 meV per atom in nine of ten, but about one magnetic run in fifty ended in another state."}, "notes": ["The moments are spins alone, and a site's is that within a sphere whose radius is about 0.4 of its atom's shortest bond.", "A label such as Br1 counts that element's sites, in the structure's order.", "The values with spin–orbit coupling rest on a further run, with no atom moved and the spins started along c. All the others leave it out."], "caution": "Some of these results are doubtful; see the notes after them.", "structure": {"cell": {"a": 7.045, "b": 8.032, "c": 12.498, "beta": 122.4}, "sites": [["K", "2a", 0, 0, 0], ["Tl", "4e", 0.2008, 0.0939, 0.7422], ["Ni", "2d", 0.5, 0, 0.5], ["Br", "4e", 0.1482, 0.1562, 0.4482], ["Br", "4e", 0.2817, 0.7783, 0.9187], ["Br", "4e", 0.4294, 0.067, 0.2791]], "relaxed_in": "r²SCAN+U+rVV10 (U = 2.4 eV on Ni)", "starting_structure": "a calculated one from the Alexandria database"}, "values": {"magnetic_order": "antiferromagnetic", "kind_of_order_is_decided_in_this_method": true, "net_moment_μB_per_formula_unit": 0.0, "site_moments_μB": {"Tl": [0.06, -0.06], "Ni": [1.64, -1.64], "Br1": [0.08, -0.08, 0.02, -0.02], "Br2": 0.0, "Br3": [0.1, -0.1, 0.04, -0.04]}, "with_spin_orbit": {"sizes_of_spin_moments_μB": {"Ni": 1.63}}, "without_it_on_the_same_k_points": {"sizes_of_spin_moments_μB": {"Ni": 1.64}}, "list_of_orders": [{"order": "the ground state's order (spins opposed in all of the Ni–Ni pairs at 7.05 Å and half at 7.43 Å)", "energy_meV_per_magnetic_atom": -8.7}, {"order": "spins opposed in none of the Ni–Ni pairs at 7.05 Å and half at 7.43 Å", "energy_meV_per_magnetic_atom": -8.3}, {"order": "spins opposed in all of the Ni–Ni pairs at 7.05 Å and none at 7.43 Å", "energy_meV_per_magnetic_atom": -0.8}, {"order": "parallel spins", "energy_meV_per_magnetic_atom": 0}]}, "ground_state": {"method": "r²SCAN+U+rVV10", "program": "dft", "energy_above_hull_meV_per_atom": 92}, "notes_on_the_results": {"notes": ["By their coarse meshes of k-points, the list's energies can be several meV off.", "The crystal's relaxation moved far from the starting structure.", "Spins are opposed in all of the Ni–Ni pairs at 7.05 Å and in half at 7.43 Å. The spins form alternating (1 1 −1) layers, 5.3 Å apart. With its spins parallel, the net moment is 1.77 μB per formula unit, which counts the spin outside the spheres too.", "This is the lowest state found from 12 collinear starts. The list's distances and energies, per Ni, are from rougher runs with fewer k-points, on the structure relaxed from parallel spins. With the full k-points, and relaxed only where that promised a gain, this state lies 10.5 meV per Ni below parallel spins. Relaxing this order promised next to no gain, so its structure is the one to which the parallel start relaxed. The list leaves out further states, from +0.3 up.", "The electrons with a U may settle in several states, and this is the lowest that a search found in this cell.", "The crystal comes out as a metal with its U, which suits insulators: a U favours moments, and an order of charges or orbitals that would open a gap can be missed."]}}